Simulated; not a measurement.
{"formula": "Er3AlC", "space_group": "Pm-3m", "property": "electric field gradients and quadrupole couplings", "method": {"name": "r²SCAN", "program": "our DFT code", "known_error": "In our tests on 74 crystals, 83 quadrupole couplings of various elements lay typically 10% from the measured ones, and within 25% four times in five, though small ones can be far off."}, "notes": ["The gradients are for atoms at rest. Vzz is the tensor's principal value of largest size.", "In our tests on five metals of lanthanides with 4f in the core, each relaxed in both codes, our DFT code's and VASP's gradients at atoms other than the lanthanide and Pt differed by up to a quarter, and small ones and their asymmetries by more.", "The remaining notes are on the crystal's structure and ground state.", "Er is calculated as trivalent, with its 4f electrons held in the core, so their moment and levels are left out. Its PAW file is pslibrary's, regenerated with an added f projector that was set by agreement with VASP."], "caution": "The crystal's structure or ground state is in some doubt; see the notes after the results.", "values": {"sites": {"Er": {"Vzz_1e21_V_per_m2": null}, "Al": {"Vzz_1e21_V_per_m2": 0.0}, "C": {"Vzz_1e21_V_per_m2": 0.0}}}, "structure": {"cell": {"a": 4.808}, "sites": [["Er", "3c", 0, 0.5, 0.5], ["Al", "1a", 0, 0, 0], ["C", "1b", 0.5, 0.5, 0.5]], "relaxed_in": "r²SCAN", "starting_structure": "a calculated one from the Materials Project"}, "ground_state": {"method": "r²SCAN", "program": "our DFT code", "energy_above_hull_meV_per_atom": 0, "magnetic_order_without_4f_moments": "none"}, "notes_on_the_results": {"notes": ["In 10²¹ V/m², Vzz comes out as −49.4 (asymmetry 0.00) at Er. That isn't given as a value, since the 4f electrons are frozen as a round shell, which leaves out their own gradient.", "The remaining notes are on the crystal's structure and ground state.", "Learned potentials relaxed some other structures of this formula and put them higher, and DFT didn't calculate them, so one may still be lower."]}, "run_times": {"this_property": ["Our DFT code, r²SCAN single point with electric field gradients, 2 runs (5 atoms): 7 s (13×13×13 k-mesh) and 9 s (3,456 k-points) on 4 vCPUs (AMD EPYC)."]}}